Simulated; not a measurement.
{"formula": "SrCaPdO3", "space_group": "C2/m", "property": "vacancy", "of": {"defect": "Ca vacancy", "charge": 0}, "method": {"name": "r²SCAN supercell, relaxed in a fixed cell", "program": "dft", "known_error": "In 25 pure metals the vacancy's energy was 0.3 eV from the measured one on average and up to 1.1 eV off, and five vacancies other than O's in compounds with a gap were 0.2 to 1.1 eV too low; no alloy or metallic compound was checked, and of magnetic compounds only two oxides, whose O vacancies were 0.3 and 0.9 eV too high."}, "notes": ["It is in a supercell of 72 atoms that repeats every 10.0 Å.", "In the compound the chemical potential of Ca is at most its element's, and wherever it is lower, the vacancy costs less by as much.", "Only the neutral defect was calculated, though in a crystal with a gap a charged one may cost less."], "caution": "Some of these results are doubtful; see the notes after them.", "structure": {"cell": {"a": 12.986, "b": 3.939, "c": 6.856, "beta": 105.29}, "sites": [["Sr", "4i", 0.1477, 0, 0.0756], ["Ca", "4i", 0.1486, 0, 0.5724], ["Pd", "4i", 0.4981, 0, 0.7473], ["O", "4i", 0.0001, 0, 0.2794], ["O", "4i", 0.3344, 0, 0.6604], ["O", "4i", 0.3396, 0, 0.1766]], "relaxed_in": "r²SCAN", "starting_structure": "a calculated one from the Alexandria database"}, "values": {"formation_energy_with_its_atom_put_in_its_element_eV": 7.24, "the_same_with_no_atom_moved_eV": 8.76, "element_as": "fcc Ca (space group Fm-3m)", "change_of_net_moment_muB": 0.1}, "ground_state": {"method": "r²SCAN", "program": "dft", "energy_above_hull_meV_per_atom": 33, "magnetic_order": "none"}, "notes_on_the_results": {"notes": ["Relaxing moves the nearest atoms: 7 O by 0.14 to 0.29 Å outwards.", "The crystal's gap in r²SCAN is 0.71 eV, and the vacancy leaves 2.0 holes in the valence band or near it. Electrons or holes crowd the band of so small a cell, and an estimate of that, 0.11 eV, has been taken off the energy. Even so, the vacancy's energy can lie 0.5 eV from a lone one's.", "Many real oxides, nitrides and halides trap a hole on one or two anions beside a cation's vacancy, and a functional without exact exchange tends to spread it. So such a vacancy's empty levels may lie much deeper in the gap, and nothing here shows that it is a shallow acceptor.", "The vacancy is set against the supercell relaxed without it, which lies 0.08 eV under the undistorted crystal. A learned potential (PET-OMat) gave DFT its first guess, and found no other low minimum by pushing the atoms around this vacancy. Four further starting structures for DFT had a new bond between two of the vacancy's anions. Those gave no clearly lower form. Also relaxed: the same site from a starting structure with bonded anions, 2.53 eV higher (its largest move is O's 1.81 Å and its shortest new contact is O–O at 1.49 Å).", "The remaining notes are on the crystal's structure and ground state.", "In our tests on compounds of Rh, Ir, Pd, Pt or Au with oxygen or a halogen, so narrow a gap in r²SCAN was typically 45 to 65% narrower than HSE06's, which may itself be too wide."]}, "run_times": {"this_property": ["The learned potential PET-OMat, relaxations of a supercell with a vacancy (71 atoms, 1 defect position): 75 s on 16 vCPUs (Intel Xeon).", "r²SCAN relaxation in a fixed cell, 10 runs (12 k-points): from 42 s (71 atoms, spin-polarised, 4 steps) to 99 s (71 atoms, 10 steps) on 16 vCPUs (AMD EPYC), summing to 11 min.", "r²SCAN single point, 13 runs: from 54 s (71 atoms, 12 k-points, spin-polarised) to 2.2 min (71 atoms, 45 k-points, spin-polarised) on 16 vCPUs, summing to 17 min.", "r²SCAN single point, 2 runs (12 atoms): 6 s (72 k-points) and 14 s (270 k-points) on 4 vCPUs (Intel Xeon).", "Together these used 7.8 vCPU-hours.", "Its runs, timed or not, include those on the perfect crystal, but not any shared ones behind its element's energy."]}}